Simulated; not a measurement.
{"conductor": "TiSi2 (C54)", "space_group": "Fddd", "boundary": "(011) twin boundary", "disorientation_deg": 88, "guest": "C as an interstitial", "series": ["The resistance that guests add to the (011) twin boundary of TiSi2 (C54)", "The resistance that C adds to conductors' grain boundaries"], "method": "Landauer transmission at zero bias between two semi-infinite perfect crystals, from plane-wave PAW DFT in our DFT code, in r²SCAN, PBEsol and LAK (the meta-GGA of Lebeda, Aschebrock and Kümmel), all on one structure. The junction's potential comes from a slab of 99 atoms, with about 15 Å or more of each crystal, k-points that span 38 Å or more, a Gaussian smearing of 0.1 eV and no search for lower electronic states. The program then solved that slab again with Fermi–Dirac occupations at 300 K, on k-points that it chose for an error of 1% in the resistance (448 inequivalent ones in r²SCAN, where the table of runs counts the first run's). Each crystal's potential comes from a bulk run of its own. The plane waves fade out smoothly around 390 eV in r²SCAN, 390 eV in PBEsol and 570 eV in LAK. The conductance per area, G, is averaged over the electrons' energies at 300 K, with the atoms at rest, and is summed over 1,182 inequivalent k-points in r²SCAN, which the program refined. With G₁ and G₂ the perfect crystals' ballistic conductances, the specific resistance is 1/G − (1/G₁ + 1/G₂)/2, a formula that takes the arriving electrons' directions to be randomised. 1 fΩ m² is 10⁻¹⁵ Ω m². Those sizes and methods are of the cell with 3.53 guests per nm². The clean boundary has the same cutoffs, in its own repeat.", "structure_found_by": "The clean boundary is flat, ordered and at 0 K. 1,394 trials on interatomic potentials, ranked by the learned potential PET-MAD, proposed its forms, at the crystal's own composition. r²SCAN relaxed the best in a periodic bicrystal, whose boundaries are about 12 Å apart, and this is the lowest that ended soundly, or the simplest that ties with it. It was then set between two perfect crystals at r²SCAN's lattice, which were held at the offset of that bicrystal's grains, and r²SCAN relaxed the 19 Å between them again, in a slab with about 7 Å or more of each. At 0.88 guests per nm², a learned potential proposed the guest's sites, r²SCAN relaxed 6 of them, and the lowest sound one was taken. Each denser cell starts from that site in a smaller repeat, with no new search, so it needn't be the lowest form at its coverage, and whether it would form wasn't calculated. Every cell was relaxed as a bicrystal with guests at one of its two boundaries, whose grains could part and slide, and then between perfect crystals as the clean one was. The guests are an ordered array, and not a random one. The dilute guest had no moment over 0.1 μB, so no cell has spin.", "tests": "On 15 ordered grain boundaries in 11 conductors, 25 Å of each crystal in the slab changed the resistance by at most 0.5%. Relaxing a region about 10 Å thicker around each of those boundaries changed its resistance by at most 2%. As a second code, SIESTA with TBtrans repeated 200 of our smaller ordered boundaries in PBEsol, on the same structures and by the same formula. Of those, 95 had a guest, and 183 were drawn at random. It gave no result on 2 more. Our DFT code's whole resistance differed from SIESTA's by a median 1.3%, and by at most 20%. In seven null tests, in which the guest was the host's own atom in a shaken supercell, the resistance came within 1.5% of the clean boundary's, and our margin for a real change is twice that. Without the refined run, what the guests add in the main method moved by a median 0.2% of the clean boundary's resistance, and by at most 3%, in 51 cells of 19 cases. A null test at copper's coherent twin was then 3.6% off, so without that run the margin is 7% at a boundary that reflects under a tenth.", "lab_check": "We found no usable measurement of what a known amount of an impurity adds to a boundary's resistance. On elemental metals' clean boundaries this method missed its lab check, as in earlier studies, since real polycrystals resisted up to several times as much.", "the_dilute_site": {"about": "In r²SCAN, PBEsol and RPBE, on r²SCAN's structures, scaled to each method's lattice, at a fixed length and at 0 K. A negative energy favours the boundary over the guest's lowest such site in the bulk. In 20 tests, twice the area moved such an energy by about 0.04 eV on average (3 to 6% of the mean size), and by 0.2 eV at most. The lab check above isn't of these energies.", "sort": "an added atom", "distance_from_the_boundary's_plane_A": 3.58, "segregation_energy_eV": {"r²SCAN": -0.14, "PBEsol": -0.17, "RPBE": -0.13}}, "by_coverage": [{"guests_per_nm2": 0.88, "guests'_spacing_along_their_rows_and_between_those_A": [11.2, 10.1], "doubts": ["Some of these results are doubtful; see the notes after them."], "results": {"r²SCAN": {"specific_resistance_fOhm_m2": 1.16, "conductance_per_fOhm_m2": 0.3581, "perfect_crystal's_ballistic_conductance_per_fOhm_m2": 0.612, "percent_of_channels_reflected": 41.5, "program's_estimate_of_the_k_sum's_error_in_the_conductance_percent": 0.8}, "PBEsol": {"specific_resistance_fOhm_m2": 1.12, "conductance_per_fOhm_m2": 0.3626, "perfect_crystal's_ballistic_conductance_per_fOhm_m2": 0.611, "percent_of_channels_reflected": 40.7, "program's_estimate_of_the_k_sum's_error_in_the_conductance_percent": 0.8}, "LAK": {"specific_resistance_fOhm_m2": 1.14, "conductance_per_fOhm_m2": 0.3619, "perfect_crystal's_ballistic_conductance_per_fOhm_m2": 0.616, "percent_of_channels_reflected": 41.2, "program's_estimate_of_the_k_sum's_error_in_the_conductance_percent": 0.8}}, "clean_boundary's_specific_resistance_fOhm_m2": {"r²SCAN": 0.824, "PBEsol": 0.778, "LAK": 0.81}, "added_resistance_fOhm_m2": {"r²SCAN": 0.334, "PBEsol": 0.344, "LAK": 0.328}, "added_as_percent_of_the_clean": {"r²SCAN": 41, "PBEsol": 44, "LAK": 41}, "agreement": "All 3 methods with a value have it raise the resistance, by 41% to 44%.", "in_r²SCAN": {"guest's_neighbours_within_1.25_times_its_shortest_bonds_A": {"Si": [1.92, 1.93, 2.01, 2.03]}, "widening_over_the_clean_boundary_A": 0.03, "grains'_slide_from_the_start_A": 0.04, "largest_change_in_a_distance_under_3.5_A_from_the_start_A": 0.01, "guest's_Bader_charge_e": -2.68}, "notes_on_the_results": {"doubts": ["In LAK this cell or the clean one lacks the second, refined self-consistent run, so their difference is less sure."]}}, {"guests_per_nm2": 3.53, "guests'_spacing_along_their_rows_and_between_those_A": [4.8, 5.9], "results": {"r²SCAN": {"specific_resistance_fOhm_m2": 2.05, "conductance_per_fOhm_m2": 0.2715, "perfect_crystal's_ballistic_conductance_per_fOhm_m2": 0.612, "percent_of_channels_reflected": 55.6, "program's_estimate_of_the_k_sum's_error_in_the_conductance_percent": 0.7}, "PBEsol": {"specific_resistance_fOhm_m2": 2.01, "conductance_per_fOhm_m2": 0.2745, "perfect_crystal's_ballistic_conductance_per_fOhm_m2": 0.612, "percent_of_channels_reflected": 55.1, "program's_estimate_of_the_k_sum's_error_in_the_conductance_percent": 0.6}, "LAK": {"specific_resistance_fOhm_m2": 2.02, "conductance_per_fOhm_m2": 0.2744, "perfect_crystal's_ballistic_conductance_per_fOhm_m2": 0.616, "percent_of_channels_reflected": 55.5, "program's_estimate_of_the_k_sum's_error_in_the_conductance_percent": 0.7}}, "clean_boundary's_specific_resistance_fOhm_m2": {"r²SCAN": 0.824, "PBEsol": 0.778, "LAK": 0.81}, "added_resistance_fOhm_m2": {"r²SCAN": 1.23, "PBEsol": 1.23, "LAK": 1.21}, "added_as_percent_of_the_clean": {"r²SCAN": 149, "PBEsol": 158, "LAK": 149}, "agreement": "All 3 methods with a value have it raise the resistance, by 149% to 158%.", "in_r²SCAN": {"guest's_neighbours_within_1.25_times_its_shortest_bonds_A": {"Si": [1.92, 1.93, 2.02, 2.04]}, "widening_over_the_clean_boundary_A": 0.1, "grains'_slide_from_the_start_A": 0.33, "largest_change_in_a_distance_under_3.5_A_from_the_start_A": 0.18, "guest's_Bader_charge_e": -2.68}}], "the_boundary": {"about": "In r²SCAN, for the clean boundary in the periodic bicrystal. A bond joins unlike atoms within 3.47 Å. An atom is disturbed if its neighbours lie, as a root mean square, over a tenth of the shortest bond from their places in either grain.", "lattice_constants_A": [4.779, 8.228, 8.521], "energy_J_m2": 0.273, "excess_volume_A3_per_A2": 0.12, "repeat's_area_A2": 28.3, "the_boundary's_plane_is": "a mirror", "disturbed_atoms_per_nm2": 35.3, "net_bonds_missing_per_nm2": 0.0, "shortest_distances_A": {"bicrystal": {"Si–Si": 2.31, "Si–Ti": 2.48, "Ti–Ti": 3.18}, "bulk": {"Si–Si": 2.52, "Si–Ti": 2.55, "Ti–Ti": 3.19}}}, "structure_at_3.53_guests_per_nm2": {"guest's_place_among_the_atoms_between_counted_from_0": 12, "repeat_in_the_plane_A": [[4.7789, 0.0, 0.0], [0.0, 5.9227, 0.0]], "lower_crystal": {"fills_the_heights_below_A": 2.51, "vectors_A": [[-4.7789, 0.0, 0.0], [0.0, -5.9227, 0.0], [2.3894, 2.8576, 2.9596]], "atoms_A": [["Ti", 4.17, 1.513, 5.95], ["Ti", 2.976, 1.617, 2.991], ["Si", 1.781, 0.792, -0.931], ["Si", 1.781, 2.65, 0.993], ["Si", 2.976, -0.312, 0.993], ["Si", 2.976, 3.546, 4.989]]}, "atoms_between_A": [["Ti", 1.786, 4.578, 2.993], ["Ti", 2.977, 1.617, 2.995], ["Si", 4.18, 5.481, 3.937], ["Si", 0.574, 2.565, 3.953], ["Si", 2.957, 3.554, 5.028], ["Si", 1.71, 0.604, 4.94], ["Ti", 4.16, 1.497, 5.917], ["Ti", 0.552, 4.437, 6.031], ["Si", 2.919, 5.386, 6.81], ["Si", 1.833, 2.364, 6.9], ["Si", 0.597, 0.425, 7.878], ["Si", 4.269, 2.97, 8.028], ["C", 4.105, 4.854, 8.378], ["Ti", 2.949, 1.06, 8.963], ["Ti", 1.723, 4.116, 8.983], ["Si", 0.537, 2.001, 10.037], ["Si", 3.986, 4.917, 10.299], ["Si", 2.888, 2.865, 10.868], ["Si", 1.686, 0.002, 10.892], ["Ti", 4.104, 0.906, 12.038], ["Ti", 0.587, 3.834, 12.056], ["Si", 2.967, 2.927, 13.188], ["Si", 1.725, 5.886, 13.188], ["Si", 4.134, 4.925, 14.035], ["Si", 0.564, 1.953, 14.044], ["Ti", 1.734, 3.999, 15.055], ["Ti", 2.957, 1.038, 15.054], ["Si", 4.141, 3.064, 16.017], ["Si", 0.549, 0.105, 16.018], ["Si", 1.748, 2.057, 17.053], ["Si", 2.946, 5.02, 17.051], ["Ti", 0.555, 4.097, 18.006], ["Ti", 4.142, 1.136, 18.008], ["Si", 2.95, 3.169, 18.97], ["Si", 1.75, 0.205, 18.973], ["Si", 4.143, 5.13, 20.005], ["Si", 0.56, 2.171, 20.003], ["Ti", 2.951, 1.242, 20.966], ["Ti", 1.755, 4.203, 20.968]], "upper_crystal": {"fills_the_heights_above_A": 21.449, "vectors_A": [[4.7789, 0.0, 0.0], [0.0, 5.9227, 0.0], [-2.3894, -2.8576, 2.9596]], "atoms_A": [["Ti", 0.563, 4.103, 18.008], ["Ti", 1.758, 3.999, 15.049], ["Si", 2.953, 4.824, 11.127], ["Si", 2.953, 2.967, 13.051], ["Si", 1.758, 5.928, 13.051], ["Si", 1.758, 2.07, 17.046]]}}, "run_times": ["r²SCAN relaxation between two leads, in our DFT code, 3 runs (66 to 265 atoms): 9 to 19 s each on one H200.", "r²SCAN relaxation of a bicrystal and its third vector, in our DFT code, 2 runs (192 to 193 atoms): 12 to 17 s each on one H200.", "r²SCAN transmission in our DFT code, 3 runs (98 to 393 atoms): 89 to 3,237 s each on one H200.", "PBEsol transmission in our DFT code, 3 runs (98 to 393 atoms): 95 to 3,567 s each on one H200.", "transmission in our DFT code, with no result as it passed its time limit: 7,204 s on one H200.", "LAK transmission in our DFT code, in which at least one calculation stopped for want of memory (393 atoms): 971 s on 32 vCPUs (AMD EPYC).", "LAK transmission in our DFT code, 3 runs (98 to 393 atoms): 135 to 816 s each on one H200.", "r²SCAN relaxation of a bicrystal and its third vector, in our DFT code, 2 runs (48 to 49 atoms): 20 to 56 s each on 16 vCPUs (AMD EPYC)."]}